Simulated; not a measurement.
{"formula": "ZrTe3", "space_group": "P2_1/m", "property": "phonon-limited electrical resistivity", "method": {"name": "Harmonic phonons and their coupling to the electrons by linear response in PBEsol, with spin–orbit coupling, and then the Boltzmann equation, whose result our own script scales to the converged plasma energy", "program": "dft", "known_error": "In our tests on 16 heavy metals it gave 0.6 to 1.3 times the measured resistivities, and typically 0.85 times."}, "notes": ["The mesh of phonons stands for a supercell 13 Å wide. The electrons' smearing of 0.4 eV, with which the phonons were calculated, can hide a weak charge-density wave. For the sums over the Fermi surface, the phonons and their coupling were interpolated onto a much denser mesh.", "The resistivity that is given without an axis is the inverse of the conductivity's mean over directions, the mean free path is a mean too, and the plasma energy a root mean square.", "In our tests on 19 superconductors, which were without spin–orbit coupling, λ in PBEsol missed the value inferred from experiment by a factor of 1.4 on average.", "It's in PBEsol since the DFT code's linear response in r²SCAN doesn't take spin–orbit coupling."], "caution": "Some of these results are doubtful; see the notes after them.", "structure": {"cell": {"a": 5.902, "b": 3.944, "c": 10.241, "beta": 97.89}, "sites": [["Zr", "2e", 0.2104, 0.25, 0.3332], ["Te", "2e", 0.0706, 0.25, 0.83], ["Te", "2e", 0.5941, 0.25, 0.8366], ["Te", "2e", 0.7365, 0.25, 0.4466]], "relaxed_in": "r²SCAN+rVV10", "starting_structure": "a measured one from the Crystallography Open Database"}, "values": {"resistivity_300K_microohm_cm": 40, "principal_resistivity_300K_microohm_cm": [18, 55, 530], "directions_of_principal_resistivity": ["along a", "along b", "at 8° to c"], "resistivity_rise_300K_percent_per_K": 0.35, "resistivity_77K_microohm_cm": 7.6, "resistivity_of_8nm_wire_along_best_of_three_axes_300K_microohm_cm": 22, "current_weighted_mean_free_path_300K_nm": 7.5, "drude_lifetime_300K_fs": 8.9, "electronic_thermal_conductivity_by_wiedemann_franz_300K_W_per_m_K": 18, "plasma_energy_eV": 3.7, "principal_plasma_energy_eV": [0.88, 2.6, 5.8], "directions_of_principal_plasma_energy": ["at 8° to c", "along b", "along a"], "root_mean_square_fermi_speed_1e6_m_per_s": 0.72, "states_of_both_spins_at_fermi_level_per_eV_per_atom": 0.29, "electron_phonon_coupling_lambda": 0.36, "transport_electron_phonon_coupling": 0.48, "phonon_energy_below_which_half_of_the_transport_coupling_lies_meV": 12, "phonon_energy_below_which_half_of_the_resistivity_at_77K_lies_meV": 10}, "measured": ["Measured: resistivity 200 μΩ cm (single crystal, 300 K, four-probe).", "Measured: resistivity 100 μΩ cm (single crystal, 300 K, four-probe)."], "ground_state": {"method": "r²SCAN+rVV10", "program": "dft", "energy_above_hull_meV_per_atom": 0, "magnetic_order": "none"}, "notes_on_the_results": {"notes": ["The values aren't for the structure given, but for the one to which it relaxes again in PBEsol without dispersion forces or spin–orbit coupling, where its volume is 4.6% smaller.", "In μΩ cm, the resistivity is 1207 times the transport coupling, λ_tr, over the square of the plasma energy in eV, times 0.98 for how fully 300 K excites the phonons, and times 0.98 for the rest: the current favours the states that scatter least, and the bands change within kT of the Fermi level. The rise with temperature and the value at 77 K are by Ziman's formula, which at 77 K lay 10 to 80% above the full Boltzmann equation in our tests.", "The wire is a square one along a, the best of three directions at right angles, whose walls scatter every electron diffusely. Wires in other directions may differ: in our two tests on cubic metals, they gave up to 7% more in NiAl, and about twice as much in ReO₃.", "The mean free path isn't scaled to the converged plasma energy, and its convergence with the mesh for the Fermi surface wasn't checked. With an eighth of the points on the mesh for the Fermi surface, the resistivity comes out 1% lower, and the wire's differs by 2%. The full mesh's density of states is within 3% of the converged one. There were 2 runs, in which the phonons' mesh, the k-points and the Fermi surface's mesh stood for supercells of the following widths. At 12, 35 and 92 Å, the softest phonons depended much on their interpolation, and λ was 0.36. The run at 13, 27 and 107 Å gave this result. At q = (0, 0, 0.5), q = (0, 0.5, 0.5), q = (0.5, 0, 0), q = (0.5, 0, −0.5), q = (0.5, 0.5, 0) and q = (0.5, 0.5, −0.5) in the reciprocal axes of the cell that is given, where a distortion would double the primitive cell, the phonons are merely interpolated, so an instability there could be missed. Plainly interpolated, some phonons would be imaginary, and only their correction on a finer mesh of k-points makes them real, so λ is rougher than usual."]}, "run_times": {"this_property": ["PBEsol single point (8 atoms, 40 k-points): 9 s on 4 vCPUs (AMD EPYC).", "PBEsol relaxation, 2 runs (8 atoms): 14 s (168 k-points, 8 steps) and 18 s (392 k-points, 6 steps) on 16 vCPUs (AMD EPYC).", "PBEsol+SOC DFPT electron–phonon coupling with its ground state, Boltzmann resistivity and Eliashberg equations, 2 runs (8 atoms): 3.9 h (96 k-points, 12-point q-mesh, 6,144-point fine k- and q-mesh) and 4.5 h (243 k-points, 9-point q-mesh, 4,608-point fine k- and q-mesh) on 60 vCPUs (AMD EPYC).", "Together these used 500 vCPU-hours."]}}